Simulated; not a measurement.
{"formula": "Sr2CuGe2Si", "space_group": "Fmmm", "property": "orbital make-up of the electronic states", "method": {"name": "r²SCAN, with Löwdin's projections of the states", "program": "our DFT code", "known_error": "In our tests on 61 crystals, our DFT code and VASP agreed within 0.05 eV on a centre and 1 point on a share nine times in ten, but another choice of orbitals often changes a share by 10 to 60% of itself, and typically moves a centre by 0.1 eV, or by 0.3 for an early metal's d and 0.7 for a metal's p."}, "notes": ["Our DFT code projects the states on free atoms' orbitals, made orthogonal by Löwdin's method, and our own script averages over energy, so counts and shares are approximate.", "A shell's centre is the mean energy of the middle 80% of its filled states, over all its element's atoms, and its marks are the means around their 10% and 90% points. Its count includes its share of the bonds, so a formally empty shell has one too.", "Energies are from the Fermi level, and states are counted down to −12 eV, or −17 for Ge 4s, Ge 4p and Si 3p. A shell may have gaps between its marks, so its centre is a mean and needn't be a level. Weight in a distant band can pull a mark far out, and the centre too.", "Densities of states are of both spins, and are converged to about 5%, except beside narrow peaks and in dips. Those at the Fermi level are averaged over about 0.1 eV, so beside a steep edge they take in its tail.", "The rest of the states lies in shells that aren't named, such as most elements' outer s, or in no orbital, as between the atoms. Most metals' empty p shells aren't projected on, so their neighbours' counts and shares take in part of that weight.", "The empty d shell of Sr is projected on for the shares, and not for the counts.", "The d shell of Sr is wide enough to take in part of the neighbours' states, so its weight at the Fermi level can be too high."], "structure": {"cell": {"a": 8.344, "b": 9.316, "c": 14.469}, "sites": [["Sr", "8f", 0.25, 0.25, 0.25], ["Sr", "8h", 0, 0.2452, 0], ["Cu", "8i", 0, 0, 0.3291], ["Ge", "16n", 0.2459, 0, 0.4138], ["Si", "8i", 0, 0, 0.1695]], "relaxed_in": "r²SCAN", "starting_structure": "a calculated one from the Open Quantum Materials Database"}, "values": {"filled_shells": {"Cu 3d": {"electrons_per_atom": 9.8, "centre_eV": -3.29, "lower_mark_eV": -3.9, "upper_mark_eV": -2.4}, "Ge 4s": {"electrons_per_atom": 1.5, "centre_eV": -8.78, "lower_mark_eV": -10.7, "upper_mark_eV": -4.0}, "Ge 4p": {"electrons_per_atom": 3.5, "centre_eV": -2.66, "lower_mark_eV": -6.4, "upper_mark_eV": -0.7}, "Si 3p": {"electrons_per_atom": 3.4, "centre_eV": -2.68, "lower_mark_eV": -6.6, "upper_mark_eV": -0.7}}, "states_at_the_fermi_level_per_eV_per_atom": 0.15, "mean_states_per_eV_per_atom_in_ranges_from_the_fermi_level": {"−1.5 to 0 eV": 0.38, "−0.3 to 0 eV": 0.26, "0 to 0.3 eV": 0.13, "0 to 1.5 eV": 0.29}, "shares_at_the_fermi_level_percent": {"Sr 4d": 38, "Ge 4p": 34, "Si 3p": 15, "Cu 3d": 4, "Ge 4s": 1, "the rest": 8}, "states_at_the_fermi_level_per_eV_per_atom_of_its_element": {"Sr 4d": 0.17, "Cu 3d": 0.038, "Ge 4s": 0.003, "Ge 4p": 0.15, "Si 3p": 0.13}}, "ground_state": {"method": "r²SCAN", "program": "our DFT code", "energy_above_hull_meV_per_atom": 3, "magnetic_order": "none"}, "notes_on_the_results": {"notes": ["Within 1.5 eV of the Fermi level the density of states, per eV and atom and averaged over about 0.1 eV, is highest (0.63) at −0.85 eV. It stays above half of that from −1.13 to −0.23 eV. Within 1.5 eV of the Fermi level it is lowest (0.13) at +0.10 eV."]}, "run_times": {"this_property": ["Our DFT code, r²SCAN single point with density of states, 2 runs (12 atoms, 6×6×6 k-mesh, 12×12×12 k-mesh for the density of states): 45 to 46 s each on 16 vCPUs (AMD EPYC).", "Of these, the runs added for the analysis of the shells (methods run: r²SCAN) used 12 vCPU-minutes.", "Of these, the runs added for the analysis of the Fermi level (methods run: r²SCAN) used 12 vCPU-minutes.", "A calculation may also rest on runs that weren't added for it."]}}